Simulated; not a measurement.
{"formula": "LaAu2Si2", "space_group": "I4/mmm", "property": "electric field gradients and quadrupole couplings", "method": {"name": "r²SCAN", "program": "dft", "known_error": "These runs use's own PAW data, which differ from the ground state's."}, "notes": ["The gradients are for atoms at rest. Vzz is the tensor's principal value of largest size. A coupling is the size of eQVzz/h, for the isotope's tabulated quadrupole moment Q (Stone, IAEA, INDC(NDS)-0833, 2021).", "Spin–orbit coupling is left out, which can move the gradients at and beside Au. In our tests it moved some heavy elements' by next to nothing, and Bi's in Bi₂Se₃ by over half."], "caution": "Some of these results are doubtful; see the notes after them.", "values": {"sites": {"La": {"Vzz_1e21_V_per_m2": -0.21, "asymmetry": 0.0, "isotope": "139La", "quadrupole_coupling_size_MHz": 1.06, "highest_NQR_line_MHz": 0.227}, "Au": {"Vzz_1e21_V_per_m2": -12.3, "asymmetry": 0.0, "Vzz_axis": "along c", "isotope": "197Au", "quadrupole_coupling_size_MHz": 162, "highest_NQR_line_MHz": 81.2}, "Si": {"Vzz_1e21_V_per_m2": 0.96, "asymmetry": 0.0}}}, "structure": {"cell": {"a": 4.374, "c": 10.24}, "sites": [["La", "2a", 0, 0, 0], ["Au", "4d", 0, 0.5, 0.25], ["Si", "4e", 0, 0, 0.3844]], "relaxed_in": "r²SCAN", "starting_structure": "a measured one from the Crystallography Open Database"}, "ground_state": {"method": "r²SCAN", "program": "dft", "energy_above_hull_meV_per_atom": 0, "magnetic_order": "none"}, "notes_on_the_results": {"notes": ["By Löwdin's projections in the DFT code, Au's d orbitals hold 9.58 electrons, and dxy + dx²−y² − (dxz + dyz)/2 − dz² is +0.03, with z along the axis of Vzz. These counts move charge from anions to cations, so they compare only between sites with like neighbours, and to about 0.03 electron. A positive imbalance makes Vzz more positive, but uneven p orbitals, which aren't counted, often outweigh it.", "The gradient at Au is less sure than the known error says. Those of linear gold(I) were 11 to 38% too small, and those of square-planar gold(III) up to 1.9 mm/s off, most of all where the measured one is near zero.", "At La and Si, a coarser mesh of k-points may change the gradient by up to a quarter, or by 0.04 × 10²¹ V/m² where it is small."]}, "run_times": {"this_property": ["r²SCAN single point with electric field gradients (5 atoms, 4,000 k-points): 27 s on 4 vCPUs (Intel Xeon).", "r²SCAN single point with electric field gradients on a coarser k-mesh as a check (5 atoms, 2,025 k-points): 15 s on 4 vCPUs (Intel Xeon).", "r²SCAN single point (5 atoms, 864 k-points): 6 s on 4 vCPUs (AMD EPYC).", "Together these used 3.2 vCPU-minutes."]}}